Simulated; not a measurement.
{"formula": "CdZnGa4S8", "space_group": "P-4", "property": "orbital make-up of the electronic states", "method": {"name": "r²SCAN, with Löwdin's projections of the states", "program": "our DFT code", "known_error": "In our tests on 61 crystals, our DFT code and VASP agreed within 0.05 eV on a centre and 1 point on a share nine times in ten, but another choice of orbitals often changes a share by 10 to 60% of itself, and typically moves a centre by 0.1 eV, or by 0.3 for an early metal's d and 0.7 for a metal's p."}, "notes": ["Our DFT code projects the states on free atoms' orbitals, made orthogonal by Löwdin's method, and our own script averages over energy, so counts and shares are approximate.", "A shell's centre is the mean energy of the middle 80% of its filled states, over all its element's atoms, and its marks are the means around their 10% and 90% points. Its count includes its share of the bonds, so a formally empty shell has one too.", "In our tests against measurement (in arXiv:1505.05245 and arXiv:2007.11150), r²SCAN put the d states of Zn and Cd 1.6 to 3.2 eV too high.", "Energies are from the valence-band top, and states are counted down to −17 eV. A shell may have gaps between its marks, so its centre is a mean and needn't be a level. Weight in a distant band can pull a mark far out, and the centre too.", "The shares of the highest filled and the lowest empty state are means over any states that are degenerate with them. Those within 0.3 eV can differ, since a flatter band nearby can outweigh that state.", "The remaining notes are on the crystal's structure and ground state.", "The gap in r²SCAN is typically 20 to 30% too narrow, by our tests."], "caution": "Some of these results are doubtful; see the notes after them.", "values": {"filled_shells": {"Cd 4d": {"electrons_per_atom": 10.0, "centre_eV": -7.49, "lower_mark_eV": -7.6, "upper_mark_eV": -6.9}, "Zn 3d": {"electrons_per_atom": 10.0, "centre_eV": -5.93, "lower_mark_eV": -6.3, "upper_mark_eV": -5.2}, "Ga 4s": {"electrons_per_atom": 1.0, "centre_eV": -7.33, "lower_mark_eV": -13.1, "upper_mark_eV": -4.1}, "Ga 4p": {"electrons_per_atom": 1.7, "centre_eV": null, "lower_mark_eV": null, "upper_mark_eV": -1.6}, "S 3p": {"electrons_per_atom": 4.7, "centre_eV": -2.12, "lower_mark_eV": -5.3, "upper_mark_eV": -0.4}}, "shares_within_0.3_eV_of_the_valence_band_top_percent": {"S 3p": 94, "Ga 4p": 1, "Cd 4d": 1, "Zn 3d": 1, "the rest": 3}, "shares_within_0.3_eV_of_the_conduction_band_bottom_percent": {"Ga 4s": 29, "S 3p": 20, "Ga 4p": 2, "the rest": 49}, "shares_of_the_highest_filled_state_percent": {"S 3p": 93, "Ga 4p": 2, "Cd 4d": 1, "Zn 3d": 1, "the rest": 3}, "shares_of_the_lowest_empty_state_percent": {"Ga 4s": 30, "S 3p": 17, "the rest": 53}}, "structure": {"cell": {"a": 5.443, "c": 10.344}, "sites": [["Cd", "1a", 0, 0, 0], ["Zn", "1d", 0.5, 0.5, 0.5], ["Ga", "1b", 0, 0, 0.5], ["Ga", "1c", 0.5, 0.5, 0], ["Ga", "2g", 0, 0.5, 0.2545], ["S", "4h", 0.2443, 0.2434, 0.3729], ["S", "4h", 0.2665, 0.2701, 0.8617]], "relaxed_in": "r²SCAN", "starting_structure": "a calculated one from the Materials Project"}, "ground_state": {"method": "r²SCAN", "program": "our DFT code", "energy_above_hull_meV_per_atom": 7, "magnetic_order": "none"}, "notes_on_the_results": {"notes": ["Part of Ga 4p lies far down, among the s bands, which pull its lower mark down to −12.5 eV, and can pull its centre too, which comes out at −5.83 eV, so neither is given as a value.", "The rest of the states lies in shells that aren't named, such as most elements' outer s, or in no orbital, as between the atoms. At the conduction-band bottom it is so large that the named shells are a poor description. Most metals' empty p shells aren't projected on, so their neighbours' counts and shares take in part of that weight."]}, "run_times": {"this_property": ["Our DFT code, r²SCAN single point with density of states (14 atoms, 75 k-points, 600-point k-mesh for the density of states): 48 s on 16 vCPUs (Intel Xeon)."]}}